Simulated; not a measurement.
{"formula": "Ce2Ta2O7Cl2", "space_group": "C2/m", "property": "Bader charges", "method": {"name": "r²SCAN+U (U = 1 eV on Ce), with Bader's analysis of the density", "program": "our DFT code", "known_error": "In our tests on over 100 crystals, our DFT code's and VASP's mean charges of an element differed by 0.01 e in the median, and by about 0.3 e at most, in perchlorates, where our DFT code's match a calculation with all the electrons."}, "notes": ["Sites are numbered by element in the order of the structure's list, and are given only where an element's atoms differ by 0.05 e or more.", "A Bader charge is not an oxidation state: in a salt it's usually smaller, and in an alloy it also counts how the atoms share the space.", "Our own script averages the atoms' charges, and gives any maximum of the density on a bond between two like atoms of a non-metal or metalloid to those atoms.", "The values leave out spin–orbit coupling.", "The remaining notes are on the crystal's structure and ground state.", "In our tests on UO₂, CeO₂ and CeF₃, the gap in r²SCAN+U was about 1 to 3 eV too narrow (against the measured gaps in Chen and Kaltsoyannis, J. Phys. Chem. C 126, 11426, 2022; Lukens et al., Chemical Science, 2023; and Itoh et al., Journal of Luminescence, 2009).", "r²SCAN+U can choose the wrong magnetic order, or give one to a crystal that really has none."], "caution": "The crystal's structure or ground state is in some doubt; see the notes after the results.", "structure": {"cell": {"a": 15.508, "b": 3.947, "c": 6.921, "beta": 113.51}, "sites": [["Ce", "4i", 0.3085, 0, 0.3375], ["Ta", "4i", 0.034, 0, 0.2975], ["O", "2a", 0, 0, 0], ["O", "4i", 0.0798, 0, 0.6513], ["O", "4i", 0.1733, 0, 0.4286], ["O", "4i", 0.4561, 0, 0.6678], ["Cl", "4i", 0.3224, 0, 0.933]], "relaxed_in": "r²SCAN+U (U = 1 eV on Ce)", "starting_structure": "a calculated one, made by putting other elements into a structure from the Materials Project or the Crystallography Open Database and relaxing it with the learned potential PET-OMat"}, "values": {"mean_charges_e": {"Ce": 2.18, "Ta": 3.02, "O": -1.27, "Cl": -0.74}, "charges_of_unlike_sites_e": {"O1": -1.2, "O2": -1.29, "O3": -1.29, "O4": -1.27}, "mean_basin_volumes_Å3": {"Ce": 17.0, "Ta": 9.4, "O": 13.0, "Cl": 25.1}}, "ground_state": {"method": "r²SCAN+U", "program": "our DFT code", "energy_above_hull_meV_per_atom": 0, "magnetic_order": "antiferromagnetic", "kind_of_order_is_decided_in_this_method": false}, "notes_on_the_results": {"notes": ["The remaining notes are on the crystal's structure and ground state.", "The magnetic order is undecided, since the lowest states are too close to rank with confidence."]}, "run_times": {"this_property": ["Our DFT code, r²SCAN+U single point with Bader charges (26 atoms, 96 k-points, spin-polarised): 85 s on 16 vCPUs (Intel Xeon)."]}}